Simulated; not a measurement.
{"fragment": "Ru(EtCp)2", "formula": "RuC14H18", "covered_by": "O*, 8 in the cell, or 5.0 a nm²", "abbreviations": {"EtCp": "ethylcyclopentadienyl, C7H9"}, "face": "Ru(0001)", "about": "Part of a network of reactions for the thermal atomic layer deposition of Ru on itself. The slab was cut from the crystal at rev-vdW-DF2's lattice (a = 2.711, c = 4.276 Å), and is 6.4 Å thick, with its lowest 50% of atoms held. In rev-vdW-DF2's tests of this slab with Cl, CO and an adatom, a finer k-mesh than the energies' moved an energy of adsorption by up to 0.01 eV (0.5%), a wider cell (where the site was the same) by 0.01 eV (0.6%), and more held layers by 0.07 eV (3.3%), where the percentages are of those energies' mean size.", "method": "Plane-wave PAW DFT in our DFT code. rev-vdW-DF2 made the structures and vibrations, from starts that learned potentials proposed, and r²SCAN+rVV10, optB88-vdW and RPBE are single points on those structures. optB88-vdW is close kin to rev-vdW-DF2, so their agreement shows little. RPBE has no dispersion, so it binds large fragments too weakly, to the slab and to each other. A star marks what is adsorbed. Energies are electronic, with no zero-point energy unless they say so. PET-MAD ran with D3 dispersion. The slab is Ru100, with its lowest 50 atoms held, in a cell of 1.59 nm² by 27.5 Å, with a dipole correction. Its k-mesh is 2×2 shifted for structures and 3×3 shifted for energies, which are extrapolated from a Gaussian smearing of 0.2 eV. Each energy had a search for lower electronic states. rev-vdW-DF2's also tested for a magnet, and the other methods have spin only where it found one. In a bond or a structure the slab's atoms are marked (s) and the layer's (l), and z is from the slab's highest atom under the layer alone. Atoms count as bonded within 1.22 times the sum of their covalent radii plus 0.1 Å, and hollows of different stacking aren't told apart. Wavenumbers are with the slab held still, so by the reduced mass the stretch of a bond to one of its atoms is too low, by up to about half where that atom is much the lighter. The layer is held still too, so the stretch of a heavy atom's bond to one of its light atoms can be several times too low. The layer's copies are spectators, and whatever the equation names is added to them. Every structure has that same count, which stay whole on the slab but are arranged anew, and its energy is taken against the layer alone, as its own search arranged it, which needn't be the lowest way. What is added can squeeze the spectators into the rest of a small cell, which can cost more than on a wide face at this coverage. Only a metal atom that is added, bare or in a complex, may bond to spectators, and not if one of its ligands is their like. Any other bond to one counts as another species, and so as another step. Whether such a layer would form, or last at a process's temperature, isn't tested here.", "the_layer_alone_in_rev-vdW-DF2": {"copies_by_their_bonds": {"O to 3 Ru": 8}}, "known_errors": ["Against 9 binding energies of H, O and small molecules on Ru, Rh and Ir, derived from measurements, the mean absolute error was 0.33 eV (29% of the mean size) in rev-vdW-DF2, 0.49 (43%) in r²SCAN+rVV10, 0.33 (29%) in optB88-vdW and 0.29 (25%) in RPBE. In rev-vdW-DF2, all of them were too strong. RPBE's error is mostly that of NH₃ and two alkanes, which it binds too weakly or not at all. In rev-vdW-DF2, 7 differences between them of over 0.2 eV (0.61 on average) were 25% off, and 100% had the right sign. So rev-vdW-DF2 missed our pass mark (0.2 eV and 25%, with differences under 50% off and 85% right in sign). Trends between faces are barely tested. No measured case had a halogen, a precursor or a large ligand, or was on Mo or a compound.", "In all 26 whole reactions that were checked against tabulated enthalpies (of metal halides, carbonyls and RuO₄), all four methods put the way from the gaseous precursor to the film too far uphill, by a mean 1.6 to 1.9 eV a molecule (47% to 57% of the mean size). Their spread doesn't show this error, and how it's shared among the steps is unknown.", "That check is of clean faces. Among spectators only two values were checked, water's binding among O on Ru and CO's barrier to burning among O on Rh (with 0.44 of a layer, against the measured 0.5), and the mean absolute error was 0.18 eV (20% of the mean size) in rev-vdW-DF2, 0.33 (37%) in r²SCAN+rVV10, 0.18 (21%) in optB88-vdW and 0.27 (30%) in RPBE. These are too few for a pass.", "A lower arrangement may exist. A fragment that is no step's reactant has seldom had such a start.", "Of 161 random states and tops on covered faces, a search twice as long from another seed found one lower by over 0.1 eV for 29 (18%), by 1.12 eV at most, and only a higher one for 25. It found one for 1 of the 2 that had none.", "In 14 random cases with no spin in the narrower cells, VASP's r²SCAN+rVV10 gave the saddles' heights over their two ends within 0.008 eV of this program's on average (1.0% of their mean size), and 0.04 eV at worst."], "search": "The learned potential PET-MAD relaxed 56 starts, and then 32 changes to the lowest. The starts brought the free molecule down onto the layer or into a hole in it, or took its poses from the clean face, so a lower form may lie behind a barrier. Another learned potential relaxed the lowest again. DFT relaxed 5 of the proposed structures.", "reaction": "Ru(EtCp)2(g) → Ru(EtCp)2*", "its_energy_eV": {"covered": {"rev-vdW-DF2": -1.45, "r²SCAN+rVV10": -1.83, "optB88-vdW": -1.48, "RPBE": 0.76, "range": "2.59 eV, 188% of their mean size (0.38 eV without RPBE)", "signs": "differ, but only by RPBE's"}, "clean": {"rev-vdW-DF2": -1.45, "r²SCAN+rVV10": -1.83, "optB88-vdW": -1.45, "RPBE": 0.58}}, "rise_from_the_clean_face_eV": {"rev-vdW-DF2": 0.01, "r²SCAN+rVV10": 0.0, "optB88-vdW": -0.03, "RPBE": 0.19, "range": "0.22 eV, of values near zero (0.04 eV without RPBE)", "signs": "too near zero to tell"}, "in_rev-vdW-DF2": {"bonded": "C to 1 Ru (×3); H to 1 Ru", "bonded_on_the_clean_face": "C to 1 Ru (×3); H to 1 Ru", "bonds_to_the_slab_Å": {"C28–Ru(s)": [2.42], "C30–Ru(s)": [2.3], "H31–Ru(s)": [1.94], "C32–Ru(s)": [2.42]}, "own_bonds_Å": {"C2–C6": 1.53, "Ru1–C9": 2.21, "C6–C9": 1.5, "Ru1–C10": 2.19, "C9–C10": 1.44, "Ru1–C12": 2.17, "C10–C12": 1.43, "Ru1–C14": 2.17, "C12–C14": 1.44, "Ru1–C16": 2.18, "C9–C16": 1.44, "C14–C16": 1.43, "C18–C22": 1.52, "Ru1–C25": 2.23, "C22–C25": 1.5, "Ru1–C26": 2.19, "C25–C26": 1.43, "Ru1–C28": 2.19, "C26–C28": 1.44, "Ru1–C30": 2.21, "C28–C30": 1.49, "C30–H31": 1.16, "Ru1–C32": 2.2, "C25–C32": 1.45, "C30–C32": 1.49}, "bader_charge_e": 0.17, "bader_charges_e": {"Ru1": 0.64, "C2": 0.02, "C6": 0.07, "C9": -0.08, "C10": -0.11, "C12": -0.1, "C14": -0.1, "C16": -0.1, "C18": 0.03, "C22": 0.06, "C25": -0.07, "C26": -0.08, "C28": -0.21, "C30": -0.28, "C32": -0.22}, "work_function_eV": {"the_layer_alone": 5.69, "with_it": 4.27}, "wavenumbers_cm-1": "31 38 41 47 51 60 82 97 107 126 140 181 197 224 237 251 276 346 366 383 391 411 427 446 467 532 555 578 593 607 615 755 761 764 767 790 811 813 823 844 850 858 880 890 898 900 967 978 1007 1025 1029 1039 1041 1043 1053 1058 1060 1116 1147 1190 1213 1228 1243 1245 1276 1295 1299 1344 1351 1355 1362 1366 1381 1400 1421 1434 1438 1446 1448 1454 1457 2364 2820 2906 2916 2940 2940 2947 2980 3000 3004 3022 3092 3099 3125 3131 3142 3150 3157", "to_the_nearest_spectators_Å": ["H33–O(l) 2.37", "H29–O(l) 2.42", "C26–O(l) 2.89"], "structure_Å": "Ru1 0.00 0.00 4.00; C2 -3.86 0.56 3.47; H3 -3.32 -0.11 2.79; H4 -4.65 1.06 2.89; H5 -4.36 -0.07 4.23; C6 -2.92 1.58 4.11; H7 -2.53 2.27 3.34; H8 -3.50 2.22 4.80; C9 -1.77 0.99 4.87; C10 -1.66 -0.35 5.38; H11 -2.39 -1.14 5.25; C12 -0.41 -0.47 6.08; H13 -0.04 -1.36 6.59; C14 0.26 0.80 6.00; H15 1.23 1.04 6.43; C16 -0.58 1.69 5.25; H17 -0.34 2.72 5.00; C18 2.98 -2.81 4.39; H19 3.27 -3.81 4.75; H20 3.83 -2.41 3.81; H21 2.83 -2.17 5.27; C22 1.72 -2.89 3.54; H23 0.90 -3.39 4.08; H24 1.92 -3.52 2.65; C25 1.24 -1.57 3.02; C26 1.94 -0.32 3.03; H27 2.92 -0.16 3.47; C28 1.19 0.67 2.30; H29 1.38 1.74 2.32; C30 -0.05 0.02 1.80; H31 -1.06 0.60 1.84; C32 0.00 -1.38 2.29; H33 -0.84 -2.08 2.30; Ru(s) 1.51 0.68 -0.10; Ru(s) -1.20 0.63 -0.10; Ru(s) 0.21 -1.68 -0.10; O(l) -2.53 -3.24 1.11; O(l) 1.55 3.86 1.17; O(l) 4.11 -0.84 1.20"}, "run_times": ["a search for a fragment's layers with the learned potential PET-MAD (137 atoms): 3,325 s on 16 vCPUs (AMD EPYC).", "anneals by molecular dynamics, and relaxations with a learned potential, and not DFT (108 atoms): 91 s on one shared H100.", "relaxations with a learned potential, and not DFT, 2 runs (108 to 141 atoms): 1 to 2 s each on one shared H100.", "rev-vdW-DF2 relaxation of a slab in our DFT code, 9 runs (108 to 141 atoms): 76 to 4,953 s each on 16 vCPUs (AMD EPYC, Intel Xeon).", "rev-vdW-DF2 single point on a slab in our DFT code, with a search for lower electronic states, 4 runs (108 to 141 atoms): 48 to 1,187 s each on 16 vCPUs (AMD EPYC).", "a search for a fragment's poses with the learned potential PET-MAD (133 atoms): 593 s on 16 vCPUs (AMD EPYC).", "a search for a fragment's poses among spectators with the learned potential PET-MAD, 2 runs (141 atoms): 482 to 620 s each on 16 vCPUs (AMD EPYC).", "r²SCAN+rVV10 single point on a slab in our DFT code, with a search for lower electronic states, 2 runs (108 to 141 atoms): 284 to 475 s each on 16 vCPUs (AMD EPYC).", "optB88-vdW single point on a slab in our DFT code, with a search for lower electronic states, 2 runs (108 to 141 atoms): 93 to 162 s each on 16 vCPUs (AMD EPYC).", "RPBE single point on a slab in our DFT code, with a search for lower electronic states, 2 runs (108 to 141 atoms): 75 to 106 s each on 16 vCPUs (AMD EPYC).", "rev-vdW-DF2 force constants of an adsorbate by finite differences in our DFT code, 6 runs (141 atoms): 956 to 1,656 s each on 16 vCPUs (AMD EPYC)."]}